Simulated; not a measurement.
{"formula": "K3Ca2WO6", "space_group": "C2/m", "property": "electric field gradients and quadrupole couplings", "method": {"name": "r²SCAN+U (U = 3 eV on W)", "program": "dft", "known_error": "In our tests on 74 crystals, none a known magnet or with a U, 83 quadrupole couplings lay typically 10% from the measured ones, but small ones can be far off, and in four salts with nearly degenerate d orbitals Fe's Mössbauer splittings were mostly 1.6 to 3 times too large."}, "notes": ["The gradients are for atoms at rest. Vzz is the tensor's principal value of largest size. A coupling is the size of eQVzz/h, for the isotope's tabulated quadrupole moment Q (Stone, IAEA, INDC(NDS)-0833, 2021). A site's number counts its element's sites in the structure's order.", "Spin–orbit coupling is left out, which can move the gradients at and beside W. In our tests it moved some heavy elements' by next to nothing, and Bi's in Bi₂Se₃ by over half.", "We haven't compared a gradient at W with measurement, so the known error doesn't cover it.", "The gradients are those of the magnetic state, whose order, uneven filling of the orbitals or slight distortion can give a site a gradient or an asymmetry that the structure's symmetry forbids. Where it makes a site's atoms differ, the largest is given. An NQR line leaves out the hyperfine field of that order, which would split it.", "The remaining notes are on the crystal's structure and ground state.", "The gap in r²SCAN+U may be too narrow, but a U on Mo or W can also open a gap in a crystal that is really a metal.", "The magnetic orders were compared without spin–orbit coupling, which is strong on W, and can change which is lowest.", "r²SCAN+U can choose the wrong magnetic order, or give one to a crystal that really has none.", "A U can give moments to a compound with one d electron that really has none, as it does the metal SrVO₃, and VO₂, whose ions really pair."], "caution": "The crystal's structure or ground state is in some doubt; see the notes after the results.", "values": {"sites": {"K1": {"Vzz_1e21_V_per_m2": -6.72, "asymmetry": 0.43, "Vzz_axis": "at 35° to its shortest bond (to O)", "isotope": "39K", "quadrupole_coupling_size_MHz": 9.8, "highest_NQR_line_MHz": 5.05}, "K2": {"Vzz_1e21_V_per_m2": -5.08, "asymmetry": 0.14, "Vzz_axis": "along c", "isotope": "39K", "quadrupole_coupling_size_MHz": 7.4, "highest_NQR_line_MHz": 3.71}, "Ca": {"Vzz_1e21_V_per_m2": 3.55, "asymmetry": 0.21, "isotope": "43Ca", "quadrupole_coupling_size_MHz": 3.5, "highest_NQR_line_MHz": 0.747}, "W": {"Vzz_1e21_V_per_m2": 6.15, "asymmetry": 0.34}, "O1": {"Vzz_1e21_V_per_m2": 1.12, "asymmetry": 0.13, "isotope": "17O", "quadrupole_coupling_size_MHz": 0.694, "highest_NQR_line_MHz": 0.208}, "O2": {"Vzz_1e21_V_per_m2": 4.38, "asymmetry": 0.66, "isotope": "17O", "quadrupole_coupling_size_MHz": 2.71, "highest_NQR_line_MHz": 0.758}}}, "structure": {"cell": {"a": 5.798, "b": 10.139, "c": 6.373, "beta": 107.84}, "sites": [["K", "2a", 0, 0, 0], ["K", "4g", 0, 0.3296, 0], ["Ca", "4h", 0, 0.1699, 0.5], ["W", "2d", 0, 0.5, 0.5], ["O", "4i", 0.2809, 0, 0.6781], ["O", "8j", 0.2109, 0.3525, 0.6865]], "relaxed_in": "r²SCAN+U (U = 3 eV on W)", "starting_structure": "a calculated one from the Alexandria database"}, "ground_state": {"method": "r²SCAN+U", "program": "dft", "energy_above_hull_meV_per_atom": 51, "magnetic_order": "antiferromagnetic"}, "notes_on_the_results": {"notes": ["The remaining notes are on the crystal's structure and ground state.", "The lowest calculated mixture of competing phases rests on the fitted energy of W, with which that metal's compounds are usually off by 0.1 eV for each of its atoms, and seldom by over 0.3. Alloys and other metal-rich compounds of W are left out in r²SCAN+U, and one of them might lower the mixture.", "The electrons with a U may settle in several states, and this is the lowest that a search found in this cell."]}, "run_times": {"this_property": ["r²SCAN+U single point with electric field gradients (24 atoms, 120 k-points, spin-polarised): 87 s on 16 vCPUs (Intel Xeon)."]}}